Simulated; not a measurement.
{"formula": "CsRbPo5", "space_group": "Cm", "property": "electric field gradients and quadrupole couplings", "method": {"name": "r²SCAN+rVV10", "program": "dft", "known_error": "In our tests on 74 crystals, 83 quadrupole couplings of various elements lay typically 10% from the measured ones, and within 25% four times in five, though small ones can be far off."}, "notes": ["The gradients are for atoms at rest. Vzz is the tensor's principal value of largest size. A coupling is the size of eQVzz/h, for the isotope's tabulated quadrupole moment Q (Stone, IAEA, INDC(NDS)-0833, 2021). A site's number counts its element's sites in the structure's order.", "Spin–orbit coupling is left out, which can move the gradients at and beside Po. In our tests it moved some heavy elements' by next to nothing, and Bi's in Bi₂Se₃ by over half.", "We haven't compared a gradient at Po1, Po2 and Po3 with measurement, so the known error doesn't cover it.", "The remaining notes are on the crystal's structure and ground state.", "Nearly all the compounds of Po from which the hull is built are copies of like elements' compounds, so a missing competing phase is likelier than usual."], "caution": "Some of these results are doubtful; see the notes after them.", "values": {"sites": {"Cs": {"Vzz_1e21_V_per_m2": -3.38, "asymmetry": 0.23, "isotope": "133Cs", "quadrupole_coupling_size_MHz": 0.281, "highest_NQR_line_MHz": 0.06}, "Rb": {"Vzz_1e21_V_per_m2": -1.53, "asymmetry": 0.28, "Vzz_axis": "along a", "isotope": "87Rb", "quadrupole_coupling_size_MHz": 4.92, "highest_NQR_line_MHz": 2.49}, "Po1": {"Vzz_1e21_V_per_m2": -197, "asymmetry": 0.03}, "Po2": {"Vzz_1e21_V_per_m2": -122, "asymmetry": 0.93}, "Po3": {"Vzz_1e21_V_per_m2": -123, "asymmetry": 0.89}}}, "structure": {"cell": {"a": 11.999, "b": 9.44, "c": 6.129, "beta": 119.06}, "sites": [["Cs", "2a", 0, 0, 0], ["Rb", "2a", 0.3724, 0, 0.7295], ["Po", "2a", 0.6861, 0, 0.3635], ["Po", "4b", 0.0886, 0.2566, 0.5902], ["Po", "4b", 0.2888, 0.2528, 0.1528]], "relaxed_in": "r²SCAN+rVV10", "starting_structure": "a guess, made by putting other elements into another crystal's structure, with its cell estimated from like compounds, by learned potentials and a fit to DFT's volumes"}, "ground_state": {"method": "r²SCAN+rVV10", "program": "dft", "energy_above_hull_meV_per_atom": 2, "magnetic_order": "none"}, "notes_on_the_results": {"notes": ["At Cs, Po1, Po2 and Po3, a coarser mesh of k-points may change the gradient by up to a quarter, or by 0.04 × 10²¹ V/m² where it is small.", "Where the asymmetry is near 1, Vzz's sign and axis say little.", "The remaining notes are on the crystal's structure and ground state.", "The ground state's bands, in r²SCAN+rVV10, touch or overlap only slightly, and that functional can close a real gap.", "Spin–orbit coupling takes the ground state's density of states at the Fermi level from 0.05 to 0.08 per eV per atom."]}, "run_times": {"this_property": ["r²SCAN+rVV10 single point with electric field gradients, 2 runs (7 atoms): 28 s (648 k-points) and 86 s (1,440 k-points) on 16 vCPUs."]}}